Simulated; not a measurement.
{"property": "XPS core-level shifts at a defect", "host": "α-quartz SiO₂", "formula": "SiO2", "space_group": "P3_221", "defect": "an interstitial Ir", "symbol": "Ir_i(-1)", "charge": -1, "series": ["Core-level shifts of the host's atoms around an interstitial guest in α-quartz SiO₂"], "method": "Every value is calculated by DFT, and not measured, in the plane-wave PAW program VASP 6.6.1. The cell has 144 sites, on a lattice from r²SCAN in our DFT code, with one mean-value k-point, a cutoff of 410 eV and the PAW files Ir, O and Si_GW. The start is the lowest state of this charge in an earlier search of many sites, shapes and spins, in r²SCAN and HSE06. Its relaxation is in the meta-GGA r²SCAN, as a closed shell. That state's bonds, charges and core levels are used to choose at most three atoms, within 5.5 Å of the defect. On that structure, r²SCAN, the screened hybrid HSE06 and the GGA PBEsol give each one's binding energy as the difference of two total energies (ΔSCF), without and with a whole core hole. Its electron leaves the cell, the valence electrons relax, and the atoms and the other core electrons are held. The hole has no spin, and there is no spin–orbit coupling. Such an energy holds a constant of the PAW file, so only its shift is given, from a reference in the same supercell. Our own code aligns each cell with the perfect one by its far atoms' core levels, and takes out the potential of a charged defect's images, as Kumagai and Oba's point charges (Phys. Rev. B 89, 195205) in the crystal's calculated static permittivity. Bader charges are from critic2, with the smooth valence density summed in the whole density's basins, so they can differ from all-electron ones. The warm-ups start from neutral atoms' density, which in a charged cell draws a harmless warning from VASP's mixer (BRMIX).", "definitions": "A positive shift is to a higher binding energy. It's that between two peaks of one sample, with one Fermi level, in the limit of few defects. A defect that moves the Fermi level also moves all the peaks together, which isn't counted. A charged defect's own potential is counted, with no screening by free carriers or by a nearby defect of the other sign. The initial-state part is from the Kohn–Sham core level in the ground state, and the screening part is the rest, which is negative where the electrons screen the hole better than at the reference. The final state is the one that an SCF with a closed shell reached, and there are no satellites, widths or intensities. Few atoms lie beside a dilute defect, so a shift doesn't show that its peak could be seen. A small v is a vacancy.", "lab_check": "This method missed its lab check, whose mark was a mean miss of 25%. On 36 shifts of a host's atom with one or two known bonds changed, r²SCAN's mean miss was 0.63 eV, or 56% of the measured shifts' mean size (59% in HSE06 and 52% in PBEsol). Of the 34 that were measured at 0.3 eV or more, it gave 33 the right sign and 1 almost no shift, but it gave the smaller shift of Si–H in silicon the wrong sign. All are lines of O, C, Si, Ge or As, so no metal's line was checked, and none was measured at a lone defect in a bulk crystal. They are of the same bond at a surface, at an interface or in a film, where its strain, screening and charge differ. Our shift was too large in 13 of the 14 where our defect was charged (mostly O–H), and too small in 15 of the 22 where it was neutral. On 6 shifts between two forms of a guest, mostly in heavily doped or implanted samples, r²SCAN's mean miss was 2.55 eV (89%), with every sign right. Most of that miss is from two shifts in SiO₂ between forms of opposite charge, which it made about 2.5 times too large.", "known_error": "In our tests in r²SCAN, a cell about twice as large moved 35 shifts at 16 charged defects by a mean 0.02 eV (1.5% of their mean size) and at most 0.08, and 12 shifts at 6 neutral ones by a mean 0.04 eV (6%) and at most 0.15, at a deep defect in silicon. A cutoff of 600 eV with harder PAW files for the light elements moved 20 shifts by a mean 0.01 eV (0.7%). Like atoms' core levels in the perfect cells differ by up to 0.04 eV, and mostly by under 0.01, so a shift of under 0.1 eV means little. Searching 47 defects again, with three times the random moves, found a state that was over 0.1 eV lower at 5 of their 154 stable charges (3%), all in oxides.", "notes": ["Ir's PAW file holds its 5s and 5p shells frozen. It wasn't tested, but in our tests on gas molecules such files made W's and Pt's 4f shifts 31 and 4% larger than all-electron ΔSCF's in PySCF.", "In our tests on a few gas molecules, the frozen core of this PAW file for Si made Si 2p shifts about 10% larger than all-electron ΔSCF's in PySCF with bonds to F or Cl, and about 20% with bonds to O."], "lines": [{"line": "Ir 4f", "atom": "Ir1", "which": "the defect's own Ir", "neighbours_in_r²SCAN": "2 O at 2.05 to 2.12 Å and 2 Si at 2.28 Å", "Bader_charge_in_r²SCAN_e": -0.74, "against": "the line of Ir_Si(+1) in the same crystal", "no_value": {"r²SCAN": "Its reference gave no value. With the core hole, the far atoms feel about half of the usual charge or less, by a rough test of ours. So unless a filled defect level is only polarised, the valence band may have given the defect much of an electron, leaving a hole spread over the cell, whose energy this cell can't give."}}, {"line": "O 1s", "atom": "O2", "which": "the O whose bonds the defect changes most, or one of several such, which is on or near a site of its own, 2.0 Å from the nearest part of the defect", "neighbours_in_r²SCAN": "2 Si at 1.77 Å and 1 Ir at 2.05 Å", "Bader_charge_in_r²SCAN_e": -1.39, "against": "the line of O in the perfect crystal", "shift_eV": {"r²SCAN": -2.25, "HSE06": -2.24, "PBEsol": -2.04}, "agreement_between_methods": "The three methods agree on the sign. They span 0.21 eV, or 10% of their mean size.", "parts_in_r²SCAN_eV": {"initial_state": -1.23, "screening": -1.02}, "alignment_and_images_included_in_r²SCAN_eV": -0.59, "reference_sites_in_r²SCAN": [{"neighbours": "2 Si at 1.61 to 1.62 Å", "Bader_charge_e": -1.62}]}, {"line": "Si 2p", "atom": "Si4", "which": "the Si whose bonds the defect changes most, or one of several such, which is on or near a site of its own, 2.3 Å from the nearest part of the defect", "neighbours_in_r²SCAN": "4 O at 1.66 to 1.77 Å and 1 Ir at 2.28 Å", "Bader_charge_in_r²SCAN_e": 3.08, "against": "the line of Si in the perfect crystal", "shift_eV": {"r²SCAN": -2.29, "HSE06": -2.28, "PBEsol": -2.17}, "agreement_between_methods": "The three methods agree on the sign. They span 0.12 eV, or 5% of their mean size.", "parts_in_r²SCAN_eV": {"initial_state": -1.61, "screening": -0.68}, "alignment_and_images_included_in_r²SCAN_eV": -0.58, "reference_sites_in_r²SCAN": [{"neighbours": "4 O at 1.61 to 1.62 Å", "Bader_charge_e": 3.23}]}], "structure_in_r²SCAN": {"shape": "One Ir lies between the sites, with 2 O at 2.05 to 2.12 Å and 2 Si at 2.28 Å.", "largest_force_eV_per_Å": 0.03, "triplet_above_the_closed_shell_at_this_structure_and_k_point_eV": 2.81, "nearest_and_most_shifted_atoms": {"columns": "atom, x, y and z (Å from the defect's middle), Bader charge (e), and initial-state shift (eV; Ir 4f, O 1s and Si 2p) from its own site in the perfect crystal, or for one of the defect's own atoms from its reference", "rows": ["Ir1 0.000 0.000 0.000 -0.74 -8.75", "O2 -1.785 0.933 -0.369 -1.39 -1.23", "O3 1.882 -0.898 0.363 -1.57 +0.75", "Si4 -1.958 0.072 1.167 +3.08 -1.61", "Si5 -0.513 2.115 -0.683 +3.09 -1.49", "O6 1.029 -1.906 -1.970 -1.63 -0.40", "O7 1.023 2.454 -1.283 -1.61 -1.54", "Si8 1.939 -2.203 -0.677 +3.22 -0.14", "O9 -1.434 -0.572 2.648 -1.61 -1.62", "Si10 2.913 0.204 1.061 +3.23 -0.19", "O11 2.113 1.302 1.886 -1.63 -0.57", "Si12 -0.541 -1.903 -2.433 +3.22 -0.58", "O13 -1.555 -2.433 -1.290 -1.62 -0.77", "O14 -2.986 -1.129 0.635 -1.61 -1.42", "O15 -0.968 -0.517 -3.133 -1.62 -0.79", "O16 -0.602 3.243 0.536 -1.61 -1.31", "O17 -1.398 2.771 -1.943 -1.61 -1.51", "O18 -2.914 1.252 1.833 -1.61 -1.53"]}, "references": {"Ir_Si(+1)": "One Ir lies on a 4-fold site of Si, with 4 O at 1.81 to 1.90 Å."}, "primitive_cell_Å": ["4.9192 0.0000 0.0000", "-2.4596 4.2602 0.0000", "0.0000 0.0000 5.4160"], "supercell_matrix": [[-2, 1, 0], [-2, -3, 0], [2, 1, 2]], "nearest_image_Å": 13}, "run_times": ["r²SCAN relaxation in VASP, with core levels and a triplet's single point, 2 runs (144 to 145 atoms): 849 to 2,048 s each on 16 vCPUs (AMD EPYC).", "r²SCAN relaxation of the perfect cell in VASP, with core levels and Bader charges (144 atoms): 271 s on 16 vCPUs (Intel Xeon).", "r²SCAN single point in VASP, and its Bader charges in critic2, 3 runs (144 to 145 atoms): 191 to 289 s each on 16 vCPUs (AMD EPYC, Intel Xeon).", "r²SCAN single points without a core hole and with each, in VASP, from a semilocal warm-up, 4 runs (144 to 145 atoms): 248 to 863 s each on 16 vCPUs (AMD EPYC, Intel Xeon).", "HSE06 single point without a core hole, in VASP, from a semilocal warm-up, 2 runs (144 to 145 atoms): 608 to 683 s each on 16 vCPUs (AMD EPYC).", "HSE06 single point with a core hole, in VASP, from a semilocal warm-up, 4 runs (144 to 145 atoms): 674 to 1,044 s each on 16 vCPUs (AMD EPYC).", "PBEsol single points without a core hole and with each, in VASP, from a semilocal warm-up, 3 runs (144 to 145 atoms): 152 to 281 s each on 16 vCPUs (AMD EPYC).", "PBEsol single point without a core hole, in VASP, from a semilocal warm-up (144 atoms): 74 s on 16 vCPUs (Intel Xeon)."]}